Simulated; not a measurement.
{"formula": "RbLaCuO3", "space_group": "C2/m", "property": "effective masses", "method": {"name": "r²SCAN without spin–orbit coupling or phonons, as the bare bands' conductivity masses, averaged over each edge's carriers at 300 K", "program": "The DFT code and BoltzTraP2 26.3.1", "known_error": "We have no test on magnets, whose masses depend strongly on the functional."}, "notes": ["A carrier's mass is the harmonic mean over directions.", "The distance to the next band is the least at one k-point, among the states within 0.1 eV of the edge.", "The masses are averaged over magnetic domains.", "The moments are held in their order, which a real crystal may have lost at 300 K. Another order, even of nearly the same energy, can halve or double a heavy mass.", "Values are capped at 50 mₑ. A heavier mass is only rough, and the interpolation's noise can make it far too light.", "The remaining notes are on the crystal's structure and ground state.", "r²SCAN can choose the wrong magnetic order, or give one to a crystal that really has none."], "caution": "Some of these results are doubtful; see the notes after them.", "structure": {"cell": {"a": 13.297, "b": 3.963, "c": 7.709, "beta": 105.34}, "sites": [["Rb", "4i", 0.14, 0, 0.0623], ["La", "4i", 0.15, 0, 0.5805], ["Cu", "4i", 0.4912, 0, 0.7051], ["O", "4i", 0.0084, 0, 0.305], ["O", "4i", 0.3392, 0, 0.6287], ["O", "4i", 0.3591, 0, 0.2327]], "relaxed_in": "r²SCAN", "starting_structure": "a calculated one from the Alexandria database"}, "values": {"electron_mass_mₑ": 1.9, "electron_masses_by_direction_mₑ": {"along b": 0.67, "at 3° from a": 21, "at 3° from the normal to the ab plane": "over 50"}, "electron_density_of_states_mass_mₑ": 7.4, "effective_density_of_conduction_states_at_300_K_per_cm3": 5.1e+20, "distance_to_the_next_conduction_band_of_its_spin_eV": 0.0, "hole_mass_mₑ": 0.84, "hole_masses_by_direction_mₑ": {"along b": 0.29, "along a": 13, "normal to the ab plane": "over 50"}, "hole_density_of_states_mass_mₑ": 6.0, "effective_density_of_valence_states_at_300_K_per_cm3": 3.7e+20, "distance_to_the_next_valence_band_of_its_spin_eV": 0.0}, "ground_state": {"method": "r²SCAN", "program": "dft", "energy_above_hull_meV_per_atom": 0, "magnetic_order": "antiferromagnetic"}, "notes_on_the_results": {"notes": ["Electrons: 0.67 mₑ along b, 20.7 at 3° from a and 550 at 3° from the normal to the ab plane, with a harmonic mean of 1.95. Their density-of-states mass, with all bands and valleys, is 7.41 mₑ. At the edge's own wavevector, the next band of its spin lies 0.03 eV higher. Among the states within 0.1 eV of the edge, that vertical distance falls to zero.", "Holes: 0.29 mₑ along b, 12.9 along a and 410 normal to the ab plane, with a harmonic mean of 0.84. Their density-of-states mass, with all bands and valleys, is 6.01 mₑ. At the edge's own wavevector, the next band of its spin lies 0.01 eV lower. Among the states within 0.1 eV of the edge, that vertical distance falls to zero.", "The gap of these bands, 1.15 eV, is well under HSE06's, 3.29, but HSE06 can overstate the gaps of such compounds, so either may be the nearer.", "The magnetic cell is twice as large as the crystal's primitive cell. That folds the bands, so the next band can be the same one, brought from another wavevector.", "The remaining notes are on the crystal's structure and ground state.", "Without a U, the gap in r²SCAN of a compound with moments on an open d shell can be several times too narrow."]}, "run_times": {"this_property": ["r²SCAN single point with band energies, 5 runs (24 atoms, 120 k-points, spin-polarised): from 58 s (bands at 290 k-points) to 3.5 min (bands at 320 k-points) on 16 vCPUs, summing to 8.5 min.", "BoltzTraP2, band interpolation and Boltzmann transport (24 atoms, 8 bands, 597 irreducible k-points): 7 s on 4 vCPUs (Intel Xeon).", "Together these used 2.3 vCPU-hours."]}}